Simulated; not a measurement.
{"formula": "FeIr2Pt", "space_group": "I-4m2", "property": "plasma frequency and Fermi velocity", "method": {"name": "r²SCAN", "program": "The DFT code and BoltzTraP2 26.3.1", "known_error": "In our tests on 28 metals, its plasma frequencies missed the measured ones by 13% in the median and were mostly too high, most of all in the magnets Fe and FeSn, at 1.7 and 2.6 times the measured."}, "notes": ["BoltzTraP2 interpolated the bands from 2041 irreducible k-points. The sums over the Fermi surface are at 300 K, without spin–orbit coupling. The plasma frequency is Drude's, unscreened. All electrons are taken to have one mean free path λ, which isn't calculated. Correlations that make electrons heavier are left out.", "These are the figures of the magnetic order that is given, and can change much with that order.", "The remaining notes are on the crystal's structure and ground state.", "r²SCAN puts the magnetic metals Cr, Fe and Co too low in energy beside many of their compounds, so one that has been made can seem unstable, most of all where that element is among its competing phases.", "r²SCAN can give a metal moments that are too large, or that the real one lacks, and can choose the wrong order."], "structure": {"cell": {"a": 3.837, "c": 7.642}, "sites": [["Fe", "2a", 0, 0, 0], ["Ir", "2b", 0, 0, 0.5], ["Ir", "2c", 0, 0.5, 0.25], ["Pt", "2d", 0, 0.5, 0.75]], "relaxed_in": "r²SCAN", "starting_structure": "a calculated one from the Alexandria database"}, "values": {"plasma_frequency_eV": 4.12, "rms_fermi_velocity_1e5_m_per_s": 3.82, "resistivity_times_mean_free_path_1e-16_ohm_m2": 13.0, "lowest_plasma_frequency_eV": 4.01, "highest_plasma_frequency_eV": 4.17, "resistivity_times_mean_free_path_along_best_axis_1e-16_ohm_m2": 11.8, "resistivity_times_mean_free_path_along_worst_axis_1e-16_ohm_m2": 13.8, "spin_polarisation_of_current_percent": -8}, "ground_state": {"method": "r²SCAN", "program": "dft", "energy_above_hull_meV_per_atom": 73, "magnetic_order": "ferromagnetic"}, "notes_on_the_results": {"notes": ["The plasma frequency is 4.17 eV in the ab plane and 4.01 along c, with a root mean square of 4.12.", "The resistivity times λ is 13.8 × 10⁻¹⁶ Ω m² in the ab plane and 11.8 along c, with a harmonic mean of 13.0.", "The mean plasma frequency is 2.79 eV for the majority spin and 3.03 eV for the minority spin, which add in squares. In these sums the two spins have 0.26 and 0.36 states per eV and atom, with root-mean-square velocities of 3.98 and 3.70 × 10⁵ m/s. With one relaxation time, the current's spin polarisation is 8%, in favour of the minority spin."]}, "run_times": {"this_property": ["r²SCAN single point with band energies, 9 runs (4 atoms, 4,800 k-points, spin-polarised): from 21 s (bands at 163 k-points) to 58 s (bands at 851 k-points) on 16 vCPUs (Intel Xeon), summing to 5.0 min.", "BoltzTraP2, band interpolation and Boltzmann transport, 4 runs (4 atoms, 11 bands): from 10 s (163 irreducible k-points) to 38 s (2,041 irreducible k-points) on 4 vCPUs, summing to 80 s.", "Together these used 85 vCPU-minutes."]}}